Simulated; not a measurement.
{"series": "Wet etching of GeH₂(OH)–GeH₃, with 3 further water molecules", "what_changes": "the etchant", "about": "These values are gathered from the members' own records, and the series may have further members that aren't given here. A pair of members is compared in the methods that have both. The methods disagree on it if two put it in opposite orders, each by more than any stated margin, and it's otherwise too close to tell if one is within that margin. Signs are counted likewise. A percentage is null where the mean size is within the margin. Agreement between methods doesn't show that they're right.", "quantities": [{"quantity": "the free-energy barrier at 25 °C, in kJ/mol, as the largest rise from the separate reactants, their complex or an intermediate", "methods_and_checks": ["Each cluster is a free molecule, whose name gives the bond that breaks after a dash, or as atoms 1 and 2 of its SMILES, and one step's rate isn't a film's etch rate. The functionals' values are def2-TZVPD single points by PySCF 2.15.1, in SMD water unless another continuum is named, on B3LYP-D4's structures, which a learned potential proposed, and with B3LYP-D4's vibrations. Any CCSD(T) is Psi4 1.11's DLPNO, with MP2's correction to the basis limit and ωB97M-V's solvation. The separate reactants are the cluster alone, and the etchant with its waters, each at 1 mol/L but for water, which is pure. Every method's barrier is along the path whose top is the lowest found by ωB97M-V, though it may start from a minimum beside that path, and every method's highest free energy is on that same path, which needn't be the lowest by the other methods. These calculations missed their check against measurements. ωB97M-V's barriers are 13 kJ/mol (17%) off on average for molecules in water, and order 49 of 53 clearly different pairs rightly, but its differences are about as far off as the measured ones are large. Against films' etch rates it's 27 kJ/mol (30%) off for Si, Ge and their compounds, and 44 (54%) too low for metals' oxides. It orders only 24 of 35 clear pairs of films rightly, and wrongly makes nitride faster than silica in dilute HF, and Ge slower than Si in H₂O₂.", {"for": ["OH⁻", "H₃O⁺ (hydrolysis)", "water, helped by H₃PO₄", "water, helped by NH₃", "OH⁻ with N(CH₃)₄⁺"], "about": "Water's own path also runs in such a bath, so a barrier above water's doesn't mean that this etchant slows the step."}, {"for": ["H₃O⁺ (hydrolysis)"], "about": "H₃O⁺ has to stay beside the bond, and one of its own few waters attacks, so its barrier is probably higher than in a bath. "}, {"for": ["HF with H₃O⁺", "F⁻ with NH₄⁺", "HF₂⁻ with NH₄⁺", "OH⁻ with N(CH₃)₄⁺", "H₂O₂ with HF, as an oxidant", "H₂O₂ with F⁻, as an oxidant", "H₂O₂ with NH₃, as an oxidant", "H₂O₂ with HCl, as an oxidant", "peracetic acid with HF, as an oxidant", "H₂SO₅, as an oxidant"], "about": "The etchant's parts start together, and the cost of bringing them together from a dilute bath is left out."}, {"for": ["H₂O₂, as an oxidant", "HO₂⁻, as an oxidant", "peracetic acid, as an oxidant", "H₂O₂ with HF, as an oxidant", "H₂O₂ with F⁻, as an oxidant", "H₂O₂ with NH₃, as an oxidant", "H₂O₂ with HCl, as an oxidant", "peracetic acid with HF, as an oxidant", "H₂SO₅, as an oxidant"], "about": "In our oxidations by peroxides, ωB97M-V is on average 14 kJ/mol (about 12% of the barrier) above CCSD(T) at 100 highest saddles whose O–O is over 1.7 Å, by up to 49, but on average level with it at 292 shorter ones. So a barrier with a long O–O is probably too high, and its choice between two mechanisms with unlike O–O lengths is unreliable."}, {"for": ["H₂O₂, as an oxidant", "HO₂⁻, as an oxidant", "peracetic acid, as an oxidant", "H₂O₂ with HF, as an oxidant", "H₂O₂ with F⁻, as an oxidant", "H₂O₂ with NH₃, as an oxidant", "H₂O₂ with HCl, as an oxidant", "peracetic acid with HF, as an oxidant", "H₂SO₅, as an oxidant", "ClO⁻, as an oxidant"], "about": "The products' complex is the lowest oxidised form that was found, which may lie further steps beyond the last saddle."}, {"for": ["ClO⁻, as an oxidant"], "about": "The search sought only the transfer of the oxidant's O, and not of its Cl, which may be much faster."}], "members": [{"member": "water", "note": "Direct.", "ωB97M-V": 146.6, "PBE0-D3(BJ)": 143.1, "r²SCAN-D4": 137.9, "LC-ωPBE-D3(BJ)": 160.1, "ωB97M-V in C-PCM": 151.6}, {"member": "OH⁻", "note": "Associative.", "ωB97M-V": 78.4, "PBE0-D3(BJ)": 75.3, "r²SCAN-D4": 69.7, "LC-ωPBE-D3(BJ)": 87.9, "ωB97M-V in C-PCM": 63.5}, {"member": "H₃O⁺ (hydrolysis)", "note": "Direct.", "ωB97M-V": 180.8, "PBE0-D3(BJ)": 177.7, "r²SCAN-D4": 173.4, "LC-ωPBE-D3(BJ)": 194.6, "ωB97M-V in C-PCM": 199.1}, {"member": "HF", "note": "Associative.", "ωB97M-V": 140.8, "PBE0-D3(BJ)": 139.5, "r²SCAN-D4": 134.3, "LC-ωPBE-D3(BJ)": 158.6, "ωB97M-V in C-PCM": 162.3}, {"member": "F⁻", "note": "Associative.", "ωB97M-V": 126.7, "PBE0-D3(BJ)": 127.7, "r²SCAN-D4": 110.2, "LC-ωPBE-D3(BJ)": 141.2, "ωB97M-V in C-PCM": 106.1}, {"member": "HF₂⁻", "note": "Direct. Its record lists a doubt.", "ωB97M-V": 132.1, "PBE0-D3(BJ)": 135.6, "r²SCAN-D4": 125.6, "LC-ωPBE-D3(BJ)": 155.1, "ωB97M-V in C-PCM": 127.7}, {"member": "HF with H₃O⁺", "note": "Direct. Its zero leaves out the coming together of HF and H₃O⁺ from a dilute bath, whose free energy is +21 kJ/mol by ωB97M-V at 1 mol/L, from three waters round each.", "ωB97M-V": 153.9, "PBE0-D3(BJ)": 155.5, "r²SCAN-D4": 148.8, "LC-ωPBE-D3(BJ)": 169.5, "ωB97M-V in C-PCM": 177.8}, {"member": "F⁻ with NH₄⁺", "note": "Associative. Its zero leaves out the coming together of F⁻ and NH₄⁺ from a dilute bath, whose free energy is −6 kJ/mol by ωB97M-V at 1 mol/L, from three waters round each.", "ωB97M-V": 137.6, "PBE0-D3(BJ)": 129.4, "r²SCAN-D4": 128.0, "LC-ωPBE-D3(BJ)": 149.9, "ωB97M-V in C-PCM": 124.0}, {"member": "HF₂⁻ with NH₄⁺", "note": "Direct. Its zero leaves out the coming together of HF₂⁻ and NH₄⁺ from a dilute bath, whose free energy is +11 kJ/mol by ωB97M-V at 1 mol/L, from three waters round each.", "ωB97M-V": 131.3, "PBE0-D3(BJ)": 130.9, "r²SCAN-D4": 127.2, "LC-ωPBE-D3(BJ)": 148.5, "ωB97M-V in C-PCM": 134.4}, {"member": "water, helped by H₃PO₄", "note": "Direct.", "ωB97M-V": 154.5, "PBE0-D3(BJ)": 149.1, "r²SCAN-D4": 145.4, "LC-ωPBE-D3(BJ)": 166.9, "ωB97M-V in C-PCM": 164.5}, {"member": "water, helped by NH₃", "note": "Associative.", "ωB97M-V": 116.9, "PBE0-D3(BJ)": 107.2, "r²SCAN-D4": 98.5, "LC-ωPBE-D3(BJ)": 119.8, "ωB97M-V in C-PCM": 114.6}, {"member": "OH⁻ with N(CH₃)₄⁺", "note": "Associative. Its zero leaves out the coming together of C₄H₁₂N⁺ and OH⁻ from a dilute bath, whose free energy is +6 kJ/mol by ωB97M-V at 1 mol/L, from three waters round each.", "ωB97M-V": 69.6, "PBE0-D3(BJ)": 66.9, "r²SCAN-D4": 64.4, "LC-ωPBE-D3(BJ)": 77.2, "ωB97M-V in C-PCM": 53.2}, {"member": "NH₂O⁻", "note": "Associative.", "ωB97M-V": 83.8, "PBE0-D3(BJ)": 82.7, "r²SCAN-D4": 71.3, "LC-ωPBE-D3(BJ)": 94.9, "ωB97M-V in C-PCM": 70.5}, {"member": "H₂O₂, as an oxidant", "note": "Oxidation in several steps.", "ωB97M-V": 148.3, "PBE0-D3(BJ)": 137.7, "r²SCAN-D4": 104.5, "LC-ωPBE-D3(BJ)": 171.2, "ωB97M-V in C-PCM": 151.5}, {"member": "HO₂⁻, as an oxidant", "note": "Oxidation in one step.", "ωB97M-V": 99.4, "PBE0-D3(BJ)": 84.7, "r²SCAN-D4": 52.3, "LC-ωPBE-D3(BJ)": 127.6, "ωB97M-V in C-PCM": 82.0}, {"member": "peracetic acid, as an oxidant", "note": "Oxidation in several steps. Its record lists a doubt.", "ωB97M-V": 109.7, "PBE0-D3(BJ)": 91.4, "r²SCAN-D4": 63.6, "LC-ωPBE-D3(BJ)": 135.2, "ωB97M-V in C-PCM": 115.0}, {"member": "H₂O₂ with HF, as an oxidant", "note": "Oxidation in several steps. Its zero leaves out the coming together of HF and H₂O₂ from a dilute bath, whose free energy is +10 kJ/mol by ωB97M-V at 1 mol/L, from three waters round each.", "ωB97M-V": 124.2, "PBE0-D3(BJ)": 109.6, "r²SCAN-D4": 74.1, "LC-ωPBE-D3(BJ)": 148.5, "ωB97M-V in C-PCM": 123.1}, {"member": "H₂O₂ with F⁻, as an oxidant", "note": "Oxidation in one step. Its zero leaves out the coming together of F⁻ and H₂O₂ from a dilute bath, whose free energy is −6 kJ/mol by ωB97M-V at 1 mol/L, from three waters round each.", "ωB97M-V": 150.1, "PBE0-D3(BJ)": 131.4, "r²SCAN-D4": 100.0, "LC-ωPBE-D3(BJ)": 176.1, "ωB97M-V in C-PCM": 128.7}, {"member": "H₂O₂ with NH₃, as an oxidant", "note": "Oxidation in one step. Its zero leaves out the coming together of NH₃ and H₂O₂ from a dilute bath, whose free energy is +3 kJ/mol by ωB97M-V at 1 mol/L, from three waters round each.", "ωB97M-V": 114.0, "PBE0-D3(BJ)": 99.5, "r²SCAN-D4": 66.1, "LC-ωPBE-D3(BJ)": 139.2, "ωB97M-V in C-PCM": 109.0}, {"member": "H₂O₂ with HCl, as an oxidant", "note": "Oxidation in several steps. Its zero leaves out the coming together of Cl⁻, H₃O⁺ and H₂O₂ from a dilute bath, whose free energy is +42 kJ/mol by ωB97M-V at 1 mol/L, from three waters round each.", "ωB97M-V": 113.3, "PBE0-D3(BJ)": 100.7, "r²SCAN-D4": 68.1, "LC-ωPBE-D3(BJ)": 139.0, "ωB97M-V in C-PCM": 111.0}, {"member": "peracetic acid with HF, as an oxidant", "note": "Oxidation in several steps. Its zero leaves out the coming together of C₂H₄O₃ and HF from a dilute bath, whose free energy is +7 kJ/mol by ωB97M-V at 1 mol/L, from three waters round each.", "ωB97M-V": 110.2, "PBE0-D3(BJ)": 95.6, "r²SCAN-D4": 65.5, "LC-ωPBE-D3(BJ)": 135.3, "ωB97M-V in C-PCM": 109.6}, {"member": "H₂SO₅, as an oxidant", "note": "Oxidation in several steps. Its zero leaves out the coming together of HSO₅⁻ and H₃O⁺ from a dilute bath, whose free energy is +20 kJ/mol by ωB97M-V at 1 mol/L, from three waters round each. Its record lists a doubt.", "ωB97M-V": 116.3, "PBE0-D3(BJ)": 94.2, "r²SCAN-D4": 59.1, "LC-ωPBE-D3(BJ)": 138.1, "ωB97M-V in C-PCM": 131.2}, {"member": "ClO⁻, as an oxidant", "note": "Oxidation in several steps.", "ωB97M-V": 94.8, "PBE0-D3(BJ)": 79.5, "r²SCAN-D4": 50.9, "LC-ωPBE-D3(BJ)": 123.3, "ωB97M-V in C-PCM": 83.3}], "agreement": {"margin": 4.0, "all methods": {"on_each_member's_sign": {"agree": 23, "disagree": 0}, "on_each_pair's_order": {"agree": 169, "disagree": 54, "too_close_to_tell": 30}}, "PBE0-D3(BJ) against ωB97M-V": {"on_each_member's_sign": {"agree": 23, "disagree": 0}, "on_each_pair's_order": {"agree": 217, "disagree": 3, "too_close_to_tell": 33}, "mean_difference": -8.19, "mean_absolute_difference_as_percent_of_the_mean_size": 7.1, "mean_absolute_difference_in_changes_between_members_as_percent_of_their_mean_size": 27.9}, "r²SCAN-D4 against ωB97M-V": {"on_each_member's_sign": {"agree": 23, "disagree": 0}, "on_each_pair's_order": {"agree": 193, "disagree": 27, "too_close_to_tell": 33}, "mean_difference": -25.8, "mean_absolute_difference_as_percent_of_the_mean_size": 21.0, "mean_absolute_difference_in_changes_between_members_as_percent_of_their_mean_size": 70.4}, "LC-ωPBE-D3(BJ) against ωB97M-V": {"on_each_member's_sign": {"agree": 23, "disagree": 0}, "on_each_pair's_order": {"agree": 216, "disagree": 6, "too_close_to_tell": 31}, "mean_difference": 18.5, "mean_absolute_difference_as_percent_of_the_mean_size": 15.0, "mean_absolute_difference_in_changes_between_members_as_percent_of_their_mean_size": 26.9}, "ωB97M-V in C-PCM against ωB97M-V": {"on_each_member's_sign": {"agree": 23, "disagree": 0}, "on_each_pair's_order": {"agree": 212, "disagree": 12, "too_close_to_tell": 29}, "mean_difference": -1.72, "mean_absolute_difference_as_percent_of_the_mean_size": 8.8, "mean_absolute_difference_in_changes_between_members_as_percent_of_their_mean_size": 49.5}}}, {"quantity": "the path's highest free energy above the separate reactants at 25 °C, in kJ/mol", "methods_and_checks": ["Each cluster is a free molecule, whose name gives the bond that breaks after a dash, or as atoms 1 and 2 of its SMILES, and one step's rate isn't a film's etch rate. The functionals' values are def2-TZVPD single points by PySCF 2.15.1, in SMD water unless another continuum is named, on B3LYP-D4's structures, which a learned potential proposed, and with B3LYP-D4's vibrations. Any CCSD(T) is Psi4 1.11's DLPNO, with MP2's correction to the basis limit and ωB97M-V's solvation. The separate reactants are the cluster alone, and the etchant with its waters, each at 1 mol/L but for water, which is pure. Every method's barrier is along the path whose top is the lowest found by ωB97M-V, though it may start from a minimum beside that path, and every method's highest free energy is on that same path, which needn't be the lowest by the other methods. These calculations missed their check against measurements. ωB97M-V's barriers are 13 kJ/mol (17%) off on average for molecules in water, and order 49 of 53 clearly different pairs rightly, but its differences are about as far off as the measured ones are large. Against films' etch rates it's 27 kJ/mol (30%) off for Si, Ge and their compounds, and 44 (54%) too low for metals' oxides. It orders only 24 of 35 clear pairs of films rightly, and wrongly makes nitride faster than silica in dilute HF, and Ge slower than Si in H₂O₂.", {"for": ["OH⁻", "H₃O⁺ (hydrolysis)", "water, helped by H₃PO₄", "water, helped by NH₃", "OH⁻ with N(CH₃)₄⁺"], "about": "Water's own path also runs in such a bath, so a barrier above water's doesn't mean that this etchant slows the step."}, {"for": ["H₃O⁺ (hydrolysis)"], "about": "H₃O⁺ has to stay beside the bond, and one of its own few waters attacks, so its barrier is probably higher than in a bath. "}, {"for": ["HF with H₃O⁺", "F⁻ with NH₄⁺", "HF₂⁻ with NH₄⁺", "OH⁻ with N(CH₃)₄⁺", "H₂O₂ with HF, as an oxidant", "H₂O₂ with F⁻, as an oxidant", "H₂O₂ with NH₃, as an oxidant", "H₂O₂ with HCl, as an oxidant", "peracetic acid with HF, as an oxidant", "H₂SO₅, as an oxidant"], "about": "The etchant's parts start together, and the cost of bringing them together from a dilute bath is left out."}, {"for": ["H₂O₂, as an oxidant", "HO₂⁻, as an oxidant", "peracetic acid, as an oxidant", "H₂O₂ with HF, as an oxidant", "H₂O₂ with F⁻, as an oxidant", "H₂O₂ with NH₃, as an oxidant", "H₂O₂ with HCl, as an oxidant", "peracetic acid with HF, as an oxidant", "H₂SO₅, as an oxidant"], "about": "In our oxidations by peroxides, ωB97M-V is on average 14 kJ/mol (about 12% of the barrier) above CCSD(T) at 100 highest saddles whose O–O is over 1.7 Å, by up to 49, but on average level with it at 292 shorter ones. So a barrier with a long O–O is probably too high, and its choice between two mechanisms with unlike O–O lengths is unreliable."}, {"for": ["H₂O₂, as an oxidant", "HO₂⁻, as an oxidant", "peracetic acid, as an oxidant", "H₂O₂ with HF, as an oxidant", "H₂O₂ with F⁻, as an oxidant", "H₂O₂ with NH₃, as an oxidant", "H₂O₂ with HCl, as an oxidant", "peracetic acid with HF, as an oxidant", "H₂SO₅, as an oxidant", "ClO⁻, as an oxidant"], "about": "The products' complex is the lowest oxidised form that was found, which may lie further steps beyond the last saddle."}, {"for": ["ClO⁻, as an oxidant"], "about": "The search sought only the transfer of the oxidant's O, and not of its Cl, which may be much faster."}], "members": [{"member": "water", "ωB97M-V": 146.6, "PBE0-D3(BJ)": 143.1, "r²SCAN-D4": 137.9, "LC-ωPBE-D3(BJ)": 160.1, "ωB97M-V in C-PCM": 151.6}, {"member": "OH⁻", "ωB97M-V": 78.4, "PBE0-D3(BJ)": 75.3, "r²SCAN-D4": 69.7, "LC-ωPBE-D3(BJ)": 87.9, "ωB97M-V in C-PCM": 63.5}, {"member": "H₃O⁺ (hydrolysis)", "ωB97M-V": 180.8, "PBE0-D3(BJ)": 177.7, "r²SCAN-D4": 173.4, "LC-ωPBE-D3(BJ)": 194.6, "ωB97M-V in C-PCM": 199.1}, {"member": "HF", "ωB97M-V": 140.8, "PBE0-D3(BJ)": 139.5, "r²SCAN-D4": 134.3, "LC-ωPBE-D3(BJ)": 158.6, "ωB97M-V in C-PCM": 162.3}, {"member": "F⁻", "ωB97M-V": 126.7, "PBE0-D3(BJ)": 127.7, "r²SCAN-D4": 110.2, "LC-ωPBE-D3(BJ)": 141.2, "ωB97M-V in C-PCM": 106.1}, {"member": "HF₂⁻", "ωB97M-V": 132.1, "PBE0-D3(BJ)": 135.6, "r²SCAN-D4": 125.6, "LC-ωPBE-D3(BJ)": 155.1, "ωB97M-V in C-PCM": 127.7}, {"member": "HF with H₃O⁺", "ωB97M-V": 153.9, "PBE0-D3(BJ)": 155.5, "r²SCAN-D4": 148.8, "LC-ωPBE-D3(BJ)": 169.5, "ωB97M-V in C-PCM": 177.8}, {"member": "F⁻ with NH₄⁺", "ωB97M-V": 137.6, "PBE0-D3(BJ)": 129.4, "r²SCAN-D4": 128.0, "LC-ωPBE-D3(BJ)": 149.9, "ωB97M-V in C-PCM": 124.0}, {"member": "HF₂⁻ with NH₄⁺", "ωB97M-V": 131.3, "PBE0-D3(BJ)": 130.9, "r²SCAN-D4": 127.2, "LC-ωPBE-D3(BJ)": 148.5, "ωB97M-V in C-PCM": 134.4}, {"member": "water, helped by H₃PO₄", "ωB97M-V": 154.5, "PBE0-D3(BJ)": 149.1, "r²SCAN-D4": 145.4, "LC-ωPBE-D3(BJ)": 166.9, "ωB97M-V in C-PCM": 164.5}, {"member": "water, helped by NH₃", "ωB97M-V": 116.9, "PBE0-D3(BJ)": 107.2, "r²SCAN-D4": 98.5, "LC-ωPBE-D3(BJ)": 119.8, "ωB97M-V in C-PCM": 114.6}, {"member": "OH⁻ with N(CH₃)₄⁺", "ωB97M-V": 69.6, "PBE0-D3(BJ)": 66.9, "r²SCAN-D4": 64.4, "LC-ωPBE-D3(BJ)": 77.2, "ωB97M-V in C-PCM": 53.2}, {"member": "NH₂O⁻", "ωB97M-V": 83.8, "PBE0-D3(BJ)": 82.7, "r²SCAN-D4": 71.3, "LC-ωPBE-D3(BJ)": 94.9, "ωB97M-V in C-PCM": 70.5}, {"member": "H₂O₂, as an oxidant", "ωB97M-V": 148.3, "PBE0-D3(BJ)": 137.7, "r²SCAN-D4": 104.5, "LC-ωPBE-D3(BJ)": 171.2, "ωB97M-V in C-PCM": 151.5}, {"member": "HO₂⁻, as an oxidant", "ωB97M-V": 99.4, "PBE0-D3(BJ)": 84.7, "r²SCAN-D4": 52.3, "LC-ωPBE-D3(BJ)": 127.6, "ωB97M-V in C-PCM": 82.0}, {"member": "peracetic acid, as an oxidant", "ωB97M-V": 109.7, "PBE0-D3(BJ)": 91.4, "r²SCAN-D4": 63.6, "LC-ωPBE-D3(BJ)": 135.2, "ωB97M-V in C-PCM": 115.0}, {"member": "H₂O₂ with HF, as an oxidant", "ωB97M-V": 124.2, "PBE0-D3(BJ)": 109.6, "r²SCAN-D4": 74.1, "LC-ωPBE-D3(BJ)": 148.5, "ωB97M-V in C-PCM": 123.1}, {"member": "H₂O₂ with F⁻, as an oxidant", "ωB97M-V": 150.1, "PBE0-D3(BJ)": 131.4, "r²SCAN-D4": 100.0, "LC-ωPBE-D3(BJ)": 176.1, "ωB97M-V in C-PCM": 128.7}, {"member": "H₂O₂ with NH₃, as an oxidant", "ωB97M-V": 114.0, "PBE0-D3(BJ)": 99.5, "r²SCAN-D4": 66.1, "LC-ωPBE-D3(BJ)": 139.2, "ωB97M-V in C-PCM": 109.0}, {"member": "H₂O₂ with HCl, as an oxidant", "ωB97M-V": 109.3, "PBE0-D3(BJ)": 100.7, "r²SCAN-D4": 68.1, "LC-ωPBE-D3(BJ)": 138.6, "ωB97M-V in C-PCM": 104.4}, {"member": "peracetic acid with HF, as an oxidant", "ωB97M-V": 110.2, "PBE0-D3(BJ)": 95.6, "r²SCAN-D4": 65.5, "LC-ωPBE-D3(BJ)": 135.3, "ωB97M-V in C-PCM": 109.6}, {"member": "H₂SO₅, as an oxidant", "ωB97M-V": 116.3, "PBE0-D3(BJ)": 94.2, "r²SCAN-D4": 59.1, "LC-ωPBE-D3(BJ)": 138.1, "ωB97M-V in C-PCM": 131.2}, {"member": "ClO⁻, as an oxidant", "ωB97M-V": 94.8, "PBE0-D3(BJ)": 79.5, "r²SCAN-D4": 50.9, "LC-ωPBE-D3(BJ)": 123.3, "ωB97M-V in C-PCM": 83.3}], "agreement": {"margin": 4.0, "all methods": {"on_each_member's_sign": {"agree": 23, "disagree": 0}, "on_each_pair's_order": {"agree": 169, "disagree": 55, "too_close_to_tell": 29}}, "PBE0-D3(BJ) against ωB97M-V": {"on_each_member's_sign": {"agree": 23, "disagree": 0}, "on_each_pair's_order": {"agree": 218, "disagree": 4, "too_close_to_tell": 31}, "mean_difference": -8.02, "mean_absolute_difference_as_percent_of_the_mean_size": 6.9, "mean_absolute_difference_in_changes_between_members_as_percent_of_their_mean_size": 27.5}, "r²SCAN-D4 against ωB97M-V": {"on_each_member's_sign": {"agree": 23, "disagree": 0}, "on_each_pair's_order": {"agree": 194, "disagree": 28, "too_close_to_tell": 31}, "mean_difference": -25.7, "mean_absolute_difference_as_percent_of_the_mean_size": 20.9, "mean_absolute_difference_in_changes_between_members_as_percent_of_their_mean_size": 69.8}, "LC-ωPBE-D3(BJ) against ωB97M-V": {"on_each_member's_sign": {"agree": 23, "disagree": 0}, "on_each_pair's_order": {"agree": 216, "disagree": 7, "too_close_to_tell": 30}, "mean_difference": 18.6, "mean_absolute_difference_as_percent_of_the_mean_size": 15.1, "mean_absolute_difference_in_changes_between_members_as_percent_of_their_mean_size": 27.6}, "ωB97M-V in C-PCM against ωB97M-V": {"on_each_member's_sign": {"agree": 23, "disagree": 0}, "on_each_pair's_order": {"agree": 215, "disagree": 11, "too_close_to_tell": 27}, "mean_difference": -1.83, "mean_absolute_difference_as_percent_of_the_mean_size": 8.9, "mean_absolute_difference_in_changes_between_members_as_percent_of_their_mean_size": 49.3}}}, {"quantity": "the free energy of the whole reaction with the neutral reagent, between separate molecules with no explicit water at 25 °C, in kJ/mol", "methods_and_checks": ["Each cluster is a free molecule, whose name gives the bond that breaks after a dash, or as atoms 1 and 2 of its SMILES, and one step's rate isn't a film's etch rate. The functionals' values are def2-TZVPD single points by PySCF 2.15.1, in SMD water unless another continuum is named, on B3LYP-D4's structures, which a learned potential proposed, and with B3LYP-D4's vibrations. Any CCSD(T) is Psi4 1.11's DLPNO, with MP2's correction to the basis limit and ωB97M-V's solvation. The separate reactants are the cluster alone, and the etchant with its waters, each at 1 mol/L but for water, which is pure.", "Against eight measured equilibria, ωB97M-V's net reactions are 28 kJ/mol (109%) too favourable for the four in which HF replaces a borate's OH, and 6 (47%) off on average for the rest.", {"for": ["HF"], "about": "Against the NBS tables (Wagman et al., J. Phys. Chem. Ref. Data 11, Suppl. 2, 1982), ωB97M-V in SMD hydrates a lone HF 14 kJ/mol (43%) too weakly, and a water 4 kJ/mol (16%) too strongly, which by itself makes the side with HF too high."}], "members": [{"member": "water", "ωB97M-V": -19.7, "PBE0-D3(BJ)": -7.9, "r²SCAN-D4": -18.2, "LC-ωPBE-D3(BJ)": -16.3, "CCSD(T)": -14.8, "ωB97M-V in C-PCM": -21.2}, {"member": "HF", "ωB97M-V": -50.5, "PBE0-D3(BJ)": -36.7, "r²SCAN-D4": -49.8, "LC-ωPBE-D3(BJ)": -46.8, "CCSD(T)": -41.9, "ωB97M-V in C-PCM": -48.2}, {"member": "H₂O₂, as an oxidant", "ωB97M-V": -370.8, "PBE0-D3(BJ)": -354.2, "r²SCAN-D4": -364.3, "LC-ωPBE-D3(BJ)": -369.0, "CCSD(T)": -378.1, "ωB97M-V in C-PCM": -367.5}, {"member": "peracetic acid, as an oxidant", "ωB97M-V": -374.1, "PBE0-D3(BJ)": -355.2, "r²SCAN-D4": -358.2, "LC-ωPBE-D3(BJ)": -373.4, "CCSD(T)": -378.7, "ωB97M-V in C-PCM": -368.9}, {"member": "H₂SO₅, as an oxidant", "ωB97M-V": -392.9, "PBE0-D3(BJ)": -376.2, "r²SCAN-D4": -378.9, "LC-ωPBE-D3(BJ)": -394.7, "CCSD(T)": -397.9, "ωB97M-V in C-PCM": -388.8}], "agreement": {"margin": 4.0, "all methods": {"on_each_member's_sign": {"agree": 5, "disagree": 0}, "on_each_pair's_order": {"agree": 9, "disagree": 1}}, "PBE0-D3(BJ) against ωB97M-V": {"on_each_member's_sign": {"agree": 5, "disagree": 0}, "on_each_pair's_order": {"agree": 9, "disagree": 0, "too_close_to_tell": 1}, "mean_difference": 15.6, "mean_absolute_difference_as_percent_of_the_mean_size": 6.4, "mean_absolute_difference_in_changes_between_members_as_percent_of_their_mean_size": 1.6}, "r²SCAN-D4 against ωB97M-V": {"on_each_member's_sign": {"agree": 5, "disagree": 0}, "on_each_pair's_order": {"agree": 9, "disagree": 0, "too_close_to_tell": 1}, "mean_difference": 7.72, "mean_absolute_difference_as_percent_of_the_mean_size": 3.2, "mean_absolute_difference_in_changes_between_members_as_percent_of_their_mean_size": 4.0}, "LC-ωPBE-D3(BJ) against ωB97M-V": {"on_each_member's_sign": {"agree": 5, "disagree": 0}, "on_each_pair's_order": {"agree": 9, "disagree": 0, "too_close_to_tell": 1}, "mean_difference": 1.56, "mean_absolute_difference_as_percent_of_the_mean_size": 0.9, "mean_absolute_difference_in_changes_between_members_as_percent_of_their_mean_size": 1.3}, "CCSD(T) against ωB97M-V": {"on_each_member's_sign": {"agree": 5, "disagree": 0}, "on_each_pair's_order": {"agree": 9, "disagree": 0, "too_close_to_tell": 1}, "mean_difference": -0.68, "mean_absolute_difference_as_percent_of_the_mean_size": 2.5, "mean_absolute_difference_in_changes_between_members_as_percent_of_their_mean_size": 3.9}, "ωB97M-V in C-PCM against ωB97M-V": {"on_each_member's_sign": {"agree": 5, "disagree": 0}, "on_each_pair's_order": {"agree": 9, "disagree": 0, "too_close_to_tell": 1}, "mean_difference": 2.68, "mean_absolute_difference_as_percent_of_the_mean_size": 1.4, "mean_absolute_difference_in_changes_between_members_as_percent_of_their_mean_size": 1.4}}}]}